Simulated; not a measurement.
{"formula": "YPSe3S", "space_group": "P-1", "property": "point defect", "of": {"defect": "Mn on Y's site"}, "method": {"name": "r²SCAN+rVV10 supercell at one k-point, searched from several starting structures in PBEsol, corrected for its size, and set against HSE06's band edges", "program": "VASP 6.6.1, with our DFT code for the band edges and the permittivity, and pydefect 0.10.1 for the correction", "known_error": "Twenty-nine levels of Ti to Cu, nearly all in tetrahedral semiconductors, were 0.2 eV from measured ones on average, but both in gaps of over 3.5 eV were 0.8 too high; formation energies were 0.5 eV off for Schottky and Frenkel pairs, nearly all in halides, and a like calculation of neutral oxygen vacancies was 0.8 eV off."}, "notes": ["Charges from +4 to −2 were calculated, in a supercell of 48 atoms whose images lie 11.0 Å apart. There, at one mean-value k-point, away from Γ, VASP relaxed 40 defect structures with PBEsol, and then, with r²SCAN+rVV10, the best at each charge that the defect held. A relaxation stops, often at its first step in the second functional, once it is predicted to gain under 4 meV more in the first or 8 meV in the second, and that gain is counted. One that runs out of steps may have up to 50 meV left. The size correction (after Kumagai and Oba) uses a static permittivity of 5.5 to 10.8 by axis.", "Only the nearest neighbours are listed, so longer bonds may be left out.", "The remaining notes are on the crystal's structure and ground state.", "The gap in r²SCAN+rVV10 is typically 20 to 30% too narrow, by our tests."], "caution": "Some of these results are doubtful; see the notes after them.", "structure": {"cell": {"a": 6.664, "b": 6.819, "c": 7.162, "alpha": 84.92, "beta": 88.39, "gamma": 80.21}, "sites": [["Y", "2i", 0.2122, 0.1963, 0.0662], ["P", "2i", 0.3076, 0.7704, 0.7986], ["Se", "2i", 0.0753, 0.0421, 0.7341], ["Se", "2i", 0.1225, 0.533, 0.7679], ["Se", "2i", 0.4276, 0.2614, 0.3846], ["S", "2i", 0.3949, 0.7772, 0.0727]], "relaxed_in": "r²SCAN+rVV10", "starting_structure": "a calculated one from the Open Quantum Materials Database"}, "values": {"stable_charges": null, "transition_levels": null, "formation_energy_with_fermi_level_at_valence_band_top_eV": null, "formation_energy_with_fermi_level_in_mid_gap_eV": null}, "ground_state": {"method": "r²SCAN+rVV10", "program": "our DFT code", "energy_above_hull_meV_per_atom": 15, "magnetic_order": "none"}, "notes_on_the_results": {"notes": ["The band edges are HSE06's, by our DFT code, 2.1 eV apart. Aligned by the mean electrostatic potential, HSE06's valence-band top lies 0.30 eV below r²SCAN+rVV10's, and its conduction-band bottom 0.27 eV above r²SCAN+rVV10's, whose gap is 1.58 eV with the supercell's settings. Unless it is said below, a deep level stays put while those edges move, so its depth changes by that edge's shift.", "The defect's levels aren't settled, since at a charge of +4, +3, +2, +1 and 0 the whole cell rearranged. Started from the same rearrangement, the perfect supercell gains nothing that matters in PBEsol, so the rearrangement is the defect's own, and reaches too far for this cell.", "The study goes on without counting those runs of the defect, so none of the numbers below is settled. That leaves no calculated state at a charge of +4 and +3, though one there may be stable. It may lie far lower, so any formation energy below may be far too high, and any charge beyond those that were calculated is a guess. As the Fermi level rises through the gap, the defect's charge goes from +2 to −1. (+2/−1) lies 0.27 eV above the valence-band top and 1.87 eV below the conduction-band bottom. It takes more than one electron at once (negative U), and there the charge +1 lies 0.10 eV higher and 0 lies 0.16 eV higher. At a charge of +2 the hole has a wide orbital made of the band's own states, so that hole's energy is counted from the valence-band top, and moves with it from r²SCAN to HSE06.", "At a charge of +2, with two unpaired electrons and 73% of the atoms' spin on one Mn, it has 5 Se at 2.51 to 2.97 Å, 2 S at 2.52 to 2.63 Å and 1 P at 3.28 Å, where Y had 2 S at 2.80 to 2.91 Å, 5 Se at 2.83 to 2.99 Å and 1 P at 3.42 Å, and lies 0.3 Å off the site. At a charge of −1, with five unpaired electrons and 96% of the atoms' spin on one Mn, it has 4 Se at 2.63 to 2.79 Å, 2 S at 2.74 Å and 1 P at 3.29 Å, where Y had 2 S at 2.80 to 2.91 Å, 5 Se at 2.83 to 2.99 Å and 1 P at 3.42 Å (of which 1 Se is now 3.73 Å away), and lies 0.4 Å off the site.", "Formation energy, not settled: 0.83 eV with the Fermi level in mid-gap (1.08 eV at the valence-band top and −0.24 eV at the conduction-band bottom), under the conditions of growth that favour the defect most, with chemical potentials, counted from the elements at 0 K, of −2.14 eV for Mn and −5.57 eV for Y, in equilibrium with elemental Se, solid YPSe₄ (structure by analogy) and solid MnPSe₃ from the Materials Project. Where the energy is below zero, the defect would form until it had moved the Fermi level. These energies put the crystal 15 meV per atom above its competing phases of other formulas, which is within the functional's error, so it is taken as level with them, which narrows the chemical potentials' range or fixes them.", "At a charge of +2 the defect can capture an electron from the conduction-band bottom, which frees 1.77 eV. Its luminescence isn't settled, since its levels aren't, so these numbers are only for information. The atoms then move, by 16.2 amu^½ Å in mass-weighted distance, and give 0.49 eV to phonons, so the emission peaks at 1.28 eV. Of that relaxation, 0.07 eV is the correction for the cell's size, mostly for the ions' polarisation beyond it. The motion and its forces are only those within the cell. By the forces that set off that motion, the phonons' mean energy is 14 meV, and so the Huang–Rhys factor is 34. That makes the band 0.20 eV wide at half its height in the cold, and 0.38 eV at 300 K. The two states' parabolas cross 0.85 eV up, which is the classical barrier to capture without light. Any error in HSE06's gap passes into these energies. This capture is at the level (+2/+1), 0.38 eV above the valence-band top and 1.77 eV below the conduction-band bottom. That isn't among the levels above, since the state at a charge of +1 misses being stable by 0.10 eV where it comes nearest. In that state, with one unpaired electron and 71% of the atoms' spin on one Mn, it has 2 S at 2.43 to 2.49 Å, 4 Se at 2.46 to 2.50 Å and 1 P at 3.23 Å, where Y had 2 S at 2.80 to 2.91 Å, 5 Se at 2.83 to 2.99 Å and 1 P at 3.42 Å (of which 1 Se is now 4.02 Å away), and lies 0.6 Å off the site, and one Se atom has moved 1.3 Å towards the defect's site.", "At a charge of +4, +3, +2, +1 and 0 at least one starting structure didn't settle, or rearranged the whole cell, and is left out. Where Mn has a partly filled d or f shell, its levels are less sure, since r²SCAN misplaces such a shell. That near the valence-band top, and at so high a charge, (+2/−1) may not lie in the gap at all, given the error of the correction for the cell's size.", "These further numbers aren't settled. States at a charge of +4, +3, +2, +1 and 0 aren't counted, since the whole cell rearranged. If they are counted, then by r²SCAN+rVV10's own states, at +4, +3, +2, +1, 0, −1 and −2, (+3/+1) lies 0.01 eV above the valence-band top, (+1/0) lies 0.37 eV above the valence-band top, (0/−1) lies 1.06 eV above the valence-band top, the uncounted state at a charge of +4 misses being stable by 3.16 eV and the uncounted state at a charge of +2 misses being stable by 0.07 eV.", "The remaining notes are on the crystal's structure and ground state.", "Another structure of this formula, one from OQMD in space group P-1 too but with its atoms arranged differently, lies 13 meV per atom below the crystal."]}, "run_times": {"this_property": ["Our DFT code, r²SCAN single point (12 atoms, 36 k-points): 11 s on 4 vCPUs (AMD EPYC).", "Our DFT code, r²SCAN single point (12 atoms, 140 k-points): 12 s on 16 vCPUs (AMD EPYC).", "Our DFT code, r²SCAN single point with band energies, 2 runs (12 atoms, 36 k-points): 9 s (bands at 66 k-points) and 17 s (bands at 126 k-points) on 16 vCPUs (AMD EPYC).", "Our DFT code, r²SCAN single point with band energies, 3 runs (12 atoms): from 16 s (60 k-points, bands at 4 k-points) to 18 s (36 k-points, bands at 15 k-points) on 4 vCPUs (AMD EPYC), summing to 51 s.", "Our DFT code, HSE06 single point with band energies (12 atoms, 36 k-points, bands at 5 k-points): 3.5 min on 16 vCPUs (AMD EPYC).", "Our DFT code, r²SCAN DFPT Γ-point phonons, permittivity and Born charges with their ground state (12 atoms, 48 k-points, further k-points of its own for the field's response): 71 s on 16 vCPUs (Intel Xeon).", "pydefect, finite-size charge corrections, 42 runs: 2 to 4 s each on 4 vCPUs, summing to 2.1 min.", "Its runs, timed or not, include those on the perfect crystal, and any on an element, but not those behind its hull of competing phases."]}}